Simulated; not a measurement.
{"formula": "La3NBr6", "space_group": "Pbca", "property": "refractive index and optical absorption", "method": {"name": "r²SCAN+rVV10 by independent particles, moved to HSE06's gap, without excitons, local fields, phonons or spin–orbit coupling", "program": "dft", "known_error": "In our tests on 54 crystals with direct gaps over 1.2 eV, it missed the refractive index measured below the gap by 3% on average, while Abbe numbers were about a quarter too high, and absorption near the edge was often only half the measured."}, "notes": ["r²SCAN+rVV10 misplaces the f levels of La, so the transitions from or to them are unreliable.", "The onsets rest on HSE06's gap, which is too narrow in such halides, and leave out excitons, which lower a real edge and so take back part of that error. In our tests on five, that gap lay from 1.5 eV under the measured edge of absorption to 0.3 above it.", "The remaining notes are on the crystal's structure and ground state.", "The gap of a halide in r²SCAN+rVV10 is typically 25 to 35% too narrow, by our tests."], "values": {"refractive_index_at_long_wavelengths": 2.09, "electronic_permittivity": 4.36, "refractive_index_at_589_nm": 2.15, "refractive_index_at_589_nm_by_polarisation": {"along a": 2.16, "along b": 2.16, "along c": 2.14}, "birefringence_at_long_wavelengths": 0.022, "birefringence_at_589_nm": 0.023, "abbe_number": 24, "onset_of_direct_absorption_at_1_per_μm_eV": 4.4, "onset_above_band_gap_eV": 0.1, "onset_of_direct_absorption_at_10_per_μm_eV": 4.71, "direct_absorption_at_589_nm_per_μm": 0, "efficiency_of_an_ideal_solar_cell_0.5_μm_thick_by_direct_absorption_percent": 0.0}, "structure": {"cell": {"a": 11.222, "b": 11.807, "c": 17.137}, "sites": [["La", "8c", 0.01, 0.2187, 0.0504], ["La", "8c", 0.1368, 0.0206, 0.4407], ["La", "8c", 0.1549, 0.0385, 0.6734], ["N", "8c", 0.0491, 0.0918, 0.5599], ["Br", "8c", 0.035, 0.6874, 0.1247], ["Br", "8c", 0.1041, 0.5887, 0.7744], ["Br", "8c", 0.1306, 0.5611, 0.3383], ["Br", "8c", 0.1403, 0.5318, 0.5545], ["Br", "8c", 0.1653, 0.2101, 0.1914], ["Br", "8c", 0.2429, 0.2163, 0.9531]], "relaxed_in": "r²SCAN+rVV10", "starting_structure": "a calculated one from the Materials Project"}, "ground_state": {"method": "r²SCAN+rVV10", "program": "dft", "energy_above_hull_meV_per_atom": 0, "magnetic_order": "none"}, "notes_on_the_results": {"notes": ["Every transition is moved up by 0.79 eV, which makes the least direct gap 4.30 eV, as in HSE06. That is also its band gap.", "The transition across r²SCAN+rVV10's least direct gap, at Γ, is forbidden or nearly so: its Kane energy 2|p|²/m is under 0.01 eV. The first transition at that point whose mean Kane energy is 1 eV or more lies 0.44 eV higher.", "The polarisations' onsets lie close together: their spread, from where one reaches 1 per μm to where all do, is 0.08 eV.", "Up to 11 eV, the mean ε₂, smoothed by 0.1 eV, has a peak of 5.9 at 7.9 eV."]}, "run_times": {"this_property": ["HSE06 single point (80 atoms, 2 k-points): 54 s on 32 vCPUs (Intel Xeon).", "r²SCAN+rVV10 single point with independent-particle optics (80 atoms, 8 k-points, 1,007 bands, k·p interpolation between the k-points): 14 min on 16 vCPUs (Intel Xeon).", "r²SCAN+rVV10 single point with independent-particle optics (80 atoms, 8 k-points, 1 k-point for the optics, 481 empty bands): 5.2 min on 16 vCPUs (Intel Xeon).", "Together these used 5.6 vCPU-hours."]}}